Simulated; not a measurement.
{"formula": "PbO2", "space_group": "C2/m", "property": "dielectric response", "method": {"name": "r²SCAN perturbation theory, at 0 K", "program": "dft", "known_error": "In our tests against measurements, in r²SCAN, electronic permittivities were typically 5% off (81 crystals)."}, "caution": "Some of these results are doubtful; see the notes after them.", "values": {"static_permittivity": null, "electronic_permittivity": null, "ionic_permittivity": null, "refractive_index": null, "principal_refractive_indices": null, "birefringence": null, "reflectance_below_the_gap": null, "electronic_polarisability_Å3_per_formula_unit": null, "static_permittivity_tensor": null, "electronic_permittivity_tensor": null, "born_charges_e": null, "infrared_active_frequencies_cm-1": null, "permittivity_that_each_adds": null, "other_optical_frequencies_cm-1": null, "highest_polar_longitudinal_frequency_cm-1": null}, "structure": {"cell": {"a": 15.581, "b": 3.396, "c": 5.018, "beta": 95.19}, "sites": [["Pb", "2a", 0, 0, 0], ["Pb", "4i", 0.3413, 0, 0.4544], ["O", "4i", 0.0903, 0, 0.351], ["O", "4i", 0.2335, 0, 0.7183], ["O", "4i", 0.4302, 0, 0.149]], "relaxed_in": "r²SCAN", "starting_structure": "a calculated one from the Open Quantum Materials Database"}, "ground_state": {"method": "r²SCAN", "program": "dft", "energy_above_hull_meV_per_atom": 45, "magnetic_order": "none"}, "notes_on_the_results": {"notes": ["The k-mesh may be coarse for the vibrations. It wasn't refined further, since a small error in their forces would change the static permittivity by under 4%.", "The numbers that follow are only as calculated, and are too unsure to count as results. In r²SCAN the gap is only 0.07 eV, under our limit of 0.1 eV, below which the response to a field may not be converged.", "Electronic permittivity ε∞, with the ions held: 7.05 along b, and from 6.73 to 6.97 in the plane of a and c, with a mean of 6.92. Well below the gap and above the vibrations, the mean gives a refractive index of 2.630, and the birefringence is 0.062. The least direct gap is only 0.16 eV in r²SCAN, whose gaps are usually too narrow, and spin–orbit coupling is left out, so the electronic permittivity and the figures that follow from it may be far off.", "Born charges in e, as means over directions: Pb1 +4.60 (principal values +3.86, +4.96 and +4.97), Pb2 +4.32 (principal values +3.06, +4.94 and +4.95), O1 −2.21 (principal values −3.00, −2.47 and −1.15), O2 −2.04 (principal values −2.63, −2.45 and −1.03), O3 −2.37 (principal values −3.41, −2.50 and −1.20).", "Static permittivity, with the ions free and the cell held: 14.5 along b, and from 15.8 to 17.5 in the plane of a and c, with a mean of 16.0. Of the 9.04 that the ions add to the mean permittivity, 2.41 comes from the vibration at 365 cm⁻¹ (kinetic energy 87% O and 13% Pb), 1.95 from that at 207 cm⁻¹ (83% O and 17% Pb) and 1.51 from that at 119 cm⁻¹ (71% O and 29% Pb). The polar vibrations' mean frequency, weighted by what each adds and taken over inverse squares, is 207 cm⁻¹.", "Optical vibrations at Γ, without the longitudinal shift, run from 76 to 637 cm⁻¹, and number 24. The lowest optical vibration's kinetic energy is 92% Pb, and the highest one's 98% O. With the field that a long polar wave brings, the polar vibrations reach 623 cm⁻¹ at most, so the highest frequency is still the 637 of one that isn't polar.", "The remaining notes are on the crystal's structure and ground state.", "The crystal's relaxation moved far from the starting structure.", "The crystal lies 45 meV per atom above another structure of this formula, a measured one (COD 9014175) in space group P4_2/mnm.", "In r²SCAN, a gap as narrow as this crystal's is often half the real one, or less."]}, "run_times": {"this_property": ["r²SCAN DFPT Γ-point phonons, permittivity and Born charges with their ground state (9 atoms, 288 k-points, further k-points of its own for the field's response): 85 s on 16 vCPUs (Intel Xeon)."]}}